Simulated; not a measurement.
{"formula": "AgAlTeSe", "space_group": "I2_12_12_1", "property": "self-trapping of a carrier as a small polaron", "of": {"carrier": "hole"}, "method": {"name": "r²SCAN+rVV10 supercell at one k-point, searched from several distortions in PBEsol, with the carrier's self-interaction avoided by taking its energy from an orbital of the distorted, neutral cell and its forces from a run with a twentieth of it", "program": "VASP 6.6.1, with our DFT code for the permittivities", "known_error": "In 34 cases in oxides and halides, of which only three were free holes, it agreed with measurement on whether a carrier traps itself."}, "notes": ["A starting distortion around a single atom was calculated for Ag, Te and Se, and for no other element.", "The values leave out spin–orbit coupling.", "The remaining notes are on the crystal's structure and ground state.", "r²SCAN+rVV10 puts Cu's and Ag's filled d levels too high, so such a compound's gap is typically 0.6 to 1.1 eV too narrow, and can close.", "With spin–orbit coupling a gap in r²SCAN+rVV10 is usually too narrow, so it needn't be nearer the real one than the gap without."], "values": {"trapping_energy_eV": 0.0}, "structure": {"cell": {"a": 6.078, "b": 6.281, "c": 11.382}, "sites": [["Ag", "4c", 0, 0.25, 0.1107], ["Al", "4c", 0, 0.25, 0.6164], ["Te", "4a", 0.7328, 0, 0.25], ["Se", "4b", 0.25, 0.9593, 0]], "relaxed_in": "r²SCAN+rVV10", "starting_structure": "a calculated one, made by putting other elements into a structure from the Materials Project or the Crystallography Open Database and relaxing it with the learned potential PET-OMat"}, "ground_state": {"method": "r²SCAN+rVV10", "program": "our DFT code", "energy_above_hull_meV_per_atom": 27, "magnetic_order": "none"}, "notes_on_the_results": {"notes": ["The supercell has 48 atoms, and its images lie 11.4 Å apart. In that cell, at one mean-value k-point, away from Γ, VASP relaxed six starting distortions with PBEsol, in which none bound the hole, and then the likeliest of them with r²SCAN+rVV10. In r²SCAN+rVV10, at that k-point, the undistorted cell's highest filled orbital is 34% on Te, 34% on Ag and 30% on Se, counting only what lies within spheres about the atoms.", "No self-trapped hole was found. From the likeliest starting structure it spread too far to count as localised in both functionals, even when the forces that it exerts on the atoms were artificially increased. So the trapping energy is given as 0. A large polaron, wider than the cell, isn't ruled out."]}, "run_times": {"this_property": ["Our DFT code, r²SCAN single point, 2 runs (8 atoms): 12 s (48 k-points) and 19 s (180 k-points) on 4 vCPUs (AMD EPYC).", "Our DFT code, r²SCAN single point with band energies, 2 runs (8 atoms, 48 k-points): 9 s (bands at 4 k-points) and 21 s (bands at 76 k-points) on 4 vCPUs (AMD EPYC).", "Our DFT code, r²SCAN DFPT Γ-point phonons, permittivity and Born charges with their ground state (8 atoms, 72 k-points, 6×6×6 k-mesh for the density and further k-points of its own for the field's response): 56 s on 16 vCPUs (AMD EPYC)."]}}